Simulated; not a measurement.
{"formula": "V3AlC2", "space_group": "P6_3/mmc", "property": "shifts of the vibrations at Γ with pressure", "method": {"name": "harmonic modes at Γ, from force constants by perturbation theory in r²SCAN, in cells with 2% less and more volume, with the shape and atoms relaxed", "program": "The DFT code, with our own scripts for the modes and their slopes", "known_error": "In our only test on a metal, Sb, the slope was nearly twice the measured one, while in 14 insulators without moments, half of 62 measured slopes, all under 10 cm⁻¹ per GPa, were met within 0.4."}, "notes": ["A Grüneisen parameter is −d ln ν/d ln V, and a slope is that times the frequency over the bulk modulus, both at zero pressure and 0 K.", "In our tests, two codes' Grüneisen parameters differed by up to 0.15 for lines above 170 cm⁻¹, and mostly by up to 0.4 for those from 90 to 150, and none under 90 was compared. For a line near 90 cm⁻¹ that pressure softens fast, they were −5.9 and −4.4.", "In our tests on 20 non-magnetic metals in r²SCAN, 1.5 times the k-points along each axis changed the highest line's Grüneisen parameter by 3% or less in 18, and by 10 and 14% in the other two.", "The k-points can move a metal's low modes far: in our tests a denser mesh raised one by half in one metal, and made a large imaginary one real in another."], "caution": "Some of these results are doubtful; see the notes after them.", "values": {"highest_mode_slope_cm-1_per_GPa": 2.7, "highest_mode_gruneisen_parameter": 0.81, "least_gruneisen_parameter_of_modes_from_50_cm-1": 0.81, "modes": [{"frequency_cm-1": 84, "symmetry": "E2u", "allowed_in": "neither Raman nor infrared", "gruneisen_parameter": 1.8, "slope_cm-1_per_GPa": 0.7, "kinetic_energy_and_motion": "V 86%"}, {"frequency_cm-1": 128, "symmetry": "E2g", "allowed_in": "Raman", "gruneisen_parameter": 1.1, "slope_cm-1_per_GPa": 0.7, "kinetic_energy_and_motion": "Al 49%, V 47%"}, {"frequency_cm-1": 128, "symmetry": "B2u", "allowed_in": "neither Raman nor infrared", "gruneisen_parameter": 2.1, "slope_cm-1_per_GPa": 1.3, "kinetic_energy_and_motion": "V 87%"}, {"frequency_cm-1": 181, "symmetry": "E1u", "allowed_in": "infrared", "gruneisen_parameter": 1.94, "slope_cm-1_per_GPa": 1.7, "kinetic_energy_and_motion": "Al 81%, V 17%"}, {"frequency_cm-1": 184, "symmetry": "E1g", "allowed_in": "Raman", "gruneisen_parameter": 1.28, "slope_cm-1_per_GPa": 1.1, "kinetic_energy_and_motion": "V 94%"}, {"frequency_cm-1": 202, "symmetry": "B1g", "allowed_in": "neither Raman nor infrared", "gruneisen_parameter": 1.0, "slope_cm-1_per_GPa": 1.0, "kinetic_energy_and_motion": "V 59%, Al 38%"}, {"frequency_cm-1": 209, "symmetry": "E2g", "allowed_in": "Raman", "gruneisen_parameter": 1.84, "slope_cm-1_per_GPa": 1.8, "kinetic_energy_and_motion": "Al 51%, V 47%"}, {"frequency_cm-1": 256, "symmetry": "E1u", "allowed_in": "infrared", "gruneisen_parameter": 1.43, "slope_cm-1_per_GPa": 1.7, "kinetic_energy_and_motion": "V 94%"}, {"frequency_cm-1": 258, "symmetry": "E2u", "allowed_in": "neither Raman nor infrared", "gruneisen_parameter": 1.27, "slope_cm-1_per_GPa": 1.6, "kinetic_energy_and_motion": "V 100%"}, {"frequency_cm-1": 283, "symmetry": "A1g", "allowed_in": "Raman", "gruneisen_parameter": 1.14, "slope_cm-1_per_GPa": 1.5, "kinetic_energy_and_motion": "V 96%"}, {"frequency_cm-1": 313, "symmetry": "A2u", "allowed_in": "infrared", "gruneisen_parameter": 1.95, "slope_cm-1_per_GPa": 2.9, "kinetic_energy_and_motion": "Al 65%, V 34%"}, {"frequency_cm-1": 365, "symmetry": "B1g", "allowed_in": "neither Raman nor infrared", "gruneisen_parameter": 2.27, "slope_cm-1_per_GPa": 3.9, "kinetic_energy_and_motion": "Al 62%, V 37%"}, {"frequency_cm-1": 381, "symmetry": "B2u", "allowed_in": "neither Raman nor infrared", "gruneisen_parameter": 1.05, "slope_cm-1_per_GPa": 1.9, "kinetic_energy_and_motion": "V 100%"}, {"frequency_cm-1": 395, "symmetry": "A2u", "allowed_in": "infrared", "gruneisen_parameter": 1.5, "slope_cm-1_per_GPa": 2.8, "kinetic_energy_and_motion": "V 78%, Al 22%"}, {"frequency_cm-1": 609, "symmetry": "B2u", "allowed_in": "neither Raman nor infrared", "gruneisen_parameter": 1.4, "slope_cm-1_per_GPa": 4.0, "kinetic_energy_and_motion": "C 87%; stretches V–C"}, {"frequency_cm-1": 609, "symmetry": "A2u", "allowed_in": "infrared", "gruneisen_parameter": 1.37, "slope_cm-1_per_GPa": 4.0, "kinetic_energy_and_motion": "C 87%; stretches V–C"}, {"frequency_cm-1": 645, "symmetry": "E1u", "allowed_in": "infrared", "gruneisen_parameter": 1.05, "slope_cm-1_per_GPa": 3.2, "kinetic_energy_and_motion": "C 86%; stretches V–C"}, {"frequency_cm-1": 647, "symmetry": "E2u", "allowed_in": "neither Raman nor infrared", "gruneisen_parameter": 1.03, "slope_cm-1_per_GPa": 3.2, "kinetic_energy_and_motion": "C 86%; stretches V–C"}, {"frequency_cm-1": 655, "symmetry": "E2g", "allowed_in": "Raman", "gruneisen_parameter": 0.95, "slope_cm-1_per_GPa": 3.0, "kinetic_energy_and_motion": "C 94%; stretches V–C"}, {"frequency_cm-1": 656, "symmetry": "E1g", "allowed_in": "Raman", "gruneisen_parameter": 0.94, "slope_cm-1_per_GPa": 2.9, "kinetic_energy_and_motion": "C 94%; stretches V–C"}, {"frequency_cm-1": 699, "symmetry": "B1g", "allowed_in": "neither Raman nor infrared", "gruneisen_parameter": 0.81, "slope_cm-1_per_GPa": 2.7, "kinetic_energy_and_motion": "C 96%; stretches V–C"}, {"frequency_cm-1": 701, "symmetry": "A1g", "allowed_in": "Raman", "gruneisen_parameter": 0.81, "slope_cm-1_per_GPa": 2.7, "kinetic_energy_and_motion": "C 96%; stretches V–C"}], "bulk_modulus_GPa": 210, "percent_change_of_axes_for_1_percent_of_volume": {"a": 0.33, "c": 0.34}}, "structure": {"cell": {"a": 2.905, "c": 17.859}, "sites": [["V", "2a", 0, 0, 0], ["V", "4f", "1/3", "2/3", 0.129], ["Al", "2b", 0, 0, 0.25], ["C", "4f", "1/3", "2/3", 0.5692]], "relaxed_in": "r²SCAN", "starting_structure": "a calculated one from the Open Quantum Materials Database"}, "ground_state": {"method": "r²SCAN", "program": "dft", "energy_above_hull_meV_per_atom": 4, "magnetic_order": "none"}, "notes_on_the_results": {"notes": ["If it's really a metal, free electrons largely hide the infrared lines.", "A separate calculation of its harmonic spectrum, by frozen waves, found no imaginary mode at its own wavevectors."]}, "run_times": {"this_property": ["r²SCAN relaxation in a fixed cell, 5 runs (12 atoms, 867 k-points): from 7 s (1 step) to 21 s (4 steps) on 16 vCPUs (Intel Xeon), summing to 73 s.", "r²SCAN DFPT Γ-point phonons with their ground state, 3 runs (12 atoms, 867 k-points): 5.2 to 14 min each on 16 vCPUs, summing to 31 min.", "Together these used 8.6 vCPU-hours."]}}